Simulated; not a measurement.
{"formula": "RbKRhF6", "space_group": "P3m1", "property": "relaxed structure and formation energy", "method": {"name": "r²SCAN", "program": "dft", "known_error": "On oxides and halides in our tests, it missed measured formation enthalpies by 0.07 eV per atom and volumes by 1% on average. Its competing phases and elements may have used any of our builds. Put on one zero, their energies agreed within 0.13 meV per atom in nine of ten, but about one magnetic run in fifty ended in another state."}, "notes": ["A learned potential took the relaxation's first steps, and DFT finished it. No distortion of lower symmetry was looked for, except any that an order of spins or orbitals brings, so the crystal may be unstable against one.", "The hull is built from a list of measured and predicted phases of these elements, in the same method. Most of those were relaxed by a learned potential and then loosely by DFT, which in a few left the potential's cell as it was.", "In our tests the cohesive energies of 22 transition metals missed by 0.4 eV per atom on average, and a compound carries its elements' errors in proportion.", "A label such as F1 counts that element's sites, in the structure's order.", "The formation energy is relative to bcc Rb, bcc K, fcc Rh and F₂ molecules.", "Our list of phases has no other structure of this formula, so none was compared.", "Its gap is called direct or indirect in the zone of the magnetic cell, which is twice as large as the crystal's primitive cell and folds its bands.", "The calculation leaves out spin–orbit coupling, which is strong on Rh, and can change or remove the moments, and with them the order and any gap.", "r²SCAN can choose the wrong magnetic order, or give one to a crystal that really has none."], "caution": "Some of these results are doubtful; see the notes after them.", "values": {"formation_energy_eV_per_atom": -2.456, "energy_above_hull_meV_per_atom": 4, "cohesive_energy_eV_per_atom": 3.82, "band_gap_eV": 0.46, "gap_is_direct": false, "least_direct_gap_eV": 0.55, "density_g_per_cm3": 4.11, "volume_Å3_per_atom": 15.34, "magnetic_order": "antiferromagnetic", "kind_of_order_is_decided_in_this_method": true, "net_moment_μB_per_formula_unit": 0.0, "dimensions_of_bonding": 3, "is_polar": true, "nearest_neighbours_Å": {"Rh–F": 1.92, "Rb–F": 2.88, "K–F": 2.89}, "neighbours": {"Rb": "12 F (3 at 2.88, 6 at 2.93 and 3 at 3.00 Å) [RbF₁₂ anticuboctahedron]", "K": "12 F (3 at 2.89, 6 at 2.93 and 3 at 2.97 Å) [KF₁₂ anticuboctahedron]", "Rh": "6 F at 1.92 Å [RhF₆ octahedron]", "F1": "1 Rh at 1.92 Å, 2 K at 2.89 and 2.97 Å and 2 Rb at 2.93 Å", "F2": "1 Rh at 1.92 Å, 2 Rb at 2.88 and 3.00 Å and 2 K at 2.93 Å"}, "shortest_distances_of_other_pairs_Å": {"K–Rh": 3.62, "Rb–Rh": 3.62, "Rb–K": 3.91}, "lowest_mixture_of_other_formulas": [{"formula": "K2RhF6", "space_group": "P-3m1", "share_of_atoms": 0.5, "formation_energy_eV_per_atom": -2.457, "structure_is_from": "the Materials Project"}, {"formula": "Rb2RhF6", "space_group": "P-3m1", "share_of_atoms": 0.5, "formation_energy_eV_per_atom": -2.463, "structure_is_from": "the Materials Project"}], "energy_above_that_mixture_meV_per_atom": 4}, "structure": {"cell": {"a": 5.824, "c": 4.701}, "sites": [["Rb", "1a", 0, 0, 0], ["K", "1b", "1/3", "2/3", 0.4254], ["Rh", "1c", "2/3", "1/3", 0.7118], ["F", "3d", 0.5071, 0.4929, 0.9359], ["F", "3d", 0.8246, 0.1754, 0.4844]], "relaxed_in": "r²SCAN", "before_relaxation": {"source": "a calculated one from the Alexandria database", "space_group": "P3m1", "cell": {"a": 5.947, "c": 4.857}, "sites": [["Rb", "1a", 0, 0, 0], ["K", "1b", "1/3", "2/3", 0.4288], ["Rh", "1c", "2/3", "1/3", 0.7073], ["F", "3d", 0.5077, 0.4923, 0.9282], ["F", "3d", 0.8245, 0.1755, 0.484]]}}, "notes_on_the_results": {"notes": ["Without a U, the gap in r²SCAN of a compound with moments on an open d shell can be several times too narrow."]}, "run_times": {"relaxation_and_ground_state": ["The learned potential PET-MAD, first guess at the structure, which DFT may not use (9 atoms): 21 s on 4 vCPUs (AMD EPYC).", "r²SCAN single point, 7 runs: from 6 s (9 atoms, 150 k-points, spin-polarised, light settings) to 26 s (9 atoms, 384 k-points, spin-polarised) on 4 vCPUs, summing to 91 s.", "r²SCAN single point, 3 runs (18 atoms, spin-polarised): from 6 s (108 k-points, light settings) to 15 s (192 k-points) on 16 vCPUs (AMD EPYC), summing to 28 s.", "r²SCAN relaxation (9 atoms, 150 k-points, spin-polarised, 5 steps): 10 s on 16 vCPUs (AMD EPYC).", "r²SCAN single point with band energies, 2 runs (18 atoms, 192 k-points, spin-polarised): 23 s (bands at 34 k-points) and 33 s (bands at 68 k-points) on 16 vCPUs.", "Together these used 33 vCPU-minutes."]}}